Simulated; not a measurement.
{"formula": "MgZn3Se4", "space_group": "P-43m", "property": "surface energy and band edges", "of": {"face": "(1 0 0)", "termination": "half a plane of Zn, with 2 Se at 1.40 Å beneath it as cut"}, "method": {"name": "r²SCAN on a slab, with HSE06 for the band edges that are marked so", "program": "dft", "known_error": "In our tests on ten faces, ionisation energies were on average 0.4 eV off in HSE06 and 0.8 in r²SCAN, and up to 1.1 and 1.7 too low (MgO), and seven faces' affinities 0.3 and 0.4 eV off on average, and up to 0.9 and 1.2; the surface energy is untested."}, "notes": ["The cut leaves half of one plane on each side, and a face that ends in a whole plane can have very different values.", "The cut breaks 12.1 Zn–Se (2.46 Å) bonds per nm², for the two new faces together.", "The slab is bare and stoichiometric. A learned potential (PET-OMat) chose its cut and starting positions, from which r²SCAN relaxed it, with its middle held. A reconstruction may have been missed.", "The remaining notes are on the crystal's structure and ground state.", "The gap in r²SCAN is typically 20 to 30% too narrow, by our tests."], "caution": "Some of these results are doubtful; see the notes after them.", "structure": {"cell": {"a": 5.738}, "sites": [["Mg", "1a", 0, 0, 0], ["Zn", "3c", 0, 0.5, 0.5], ["Se", "4e", 0.2562, 0.2562, 0.2562]], "relaxed_in": "r²SCAN", "starting_structure": "an ordered model of a disordered alloy, made by putting other elements into a structure from the Materials Project or the Crystallography Open Database and relaxing it with the learned potential PET-OMat", "slab": {"atoms": 32, "thickness_A": 23.0, "surface_cell": {"a": 5.74, "b": 5.74, "gamma": 90.0}}}, "values": {"surface_energy_J_per_m2": 0.56, "ionisation_energy_eV": 5.88, "electron_affinity_eV": 3.75, "ionisation_energy_hse06_eV": 6.19, "electron_affinity_hse06_eV": 3.56, "gap_at_face_eV": 2.13, "tensile_surface_stress_averaged_over_directions_N_per_m": -0.3, "outer_atoms_move_out_from_slab_middle_A": {"Zn": -1.21}}, "ground_state": {"method": "r²SCAN", "program": "dft", "energy_above_hull_meV_per_atom": 14, "magnetic_order": "none"}, "notes_on_the_results": {"notes": ["Relaxing moves Zn atoms by up to 1.2 Å, so the values are of a face that has rearranged, and may no longer end as it was cut."]}, "run_times": {"this_property": ["The learned potential PET-OMat, first guess at the structure, which DFT may not use (8 atoms): 9 s on 4 vCPUs (AMD EPYC).", "The learned potential PET-OMat, screening and relaxations of candidate slabs, 4 runs (at most 128 atoms): from 31 s (1 face) to 2.2 min (9 faces) on 16 vCPUs, summing to 5.2 min.", "r²SCAN single point, 9 runs: from 27 s (40 atoms, 12 k-points, cell with vacuum) to 6.3 min (96 atoms, 21 k-points, cell with vacuum) on 16 vCPUs (AMD EPYC), summing to 24 min.", "r²SCAN single point, 10 runs: from 7 s (8 atoms, 72 k-points) to 82 s (8 atoms, 1,176 k-points) on 4 vCPUs (AMD EPYC), summing to 5.0 min.", "r²SCAN relaxation in a fixed cell, 4 runs (cell with vacuum): from 9 s (24 atoms, 9 k-points, 3 steps) to 21 s (40 atoms, 6 k-points, 4 steps) on 16 vCPUs (AMD EPYC), summing to 53 s.", "r²SCAN single point with band energies, 2 runs (cell with vacuum): 40 s (32 atoms, 16 k-points, bands at 20 k-points) and 61 s (40 atoms, 12 k-points, bands at 22 k-points) on 16 vCPUs (AMD EPYC).", "r²SCAN single point with band energies (8 atoms, 54 k-points, bands at 1 k-point): 6 s on 4 vCPUs (AMD EPYC).", "HSE06 single point (8 atoms, 54 k-points): 7 s on 16 vCPUs (AMD EPYC).", "HSE06 single point, 2 runs (24 atoms, cell with vacuum): 3.7 min (9 k-points) and 4.7 min (6 k-points) on 16 vCPUs (AMD EPYC).", "Together these used 11 vCPU-hours.", "These runs were for 5 cuts of its faces together."]}}